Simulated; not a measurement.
{"formula": "FeCl3", "space_group": "P312", "property": "band gap and magnetic moments under pressure", "method": {"name": "r²SCAN+U+rVV10 (U = 2.5 eV on Fe), from cells of slightly less and more volume with the shape and atoms relaxed, at 0 K", "program": "dft", "known_error": "In our tests of r²SCAN on nine mostly stiff crystals without moments, the gap's dE/d ln V was on average 1.0 eV from the measured one and its dE/dP 7 meV per GPa, though a soft crystal's error per GPa can be many times that, and those tests say nothing of a magnet's slopes."}, "notes": ["Its molecules, chains or layers are only weakly bound to one another, so the modulus, and any slope per GPa, is rough.", "The remaining notes are on the crystal's structure and ground state.", "In our tests on five chlorides and bromides, the gap in r²SCAN with a U was up to 1.5 eV too narrow.", "r²SCAN+U+rVV10 can choose the wrong magnetic order, or give one to a crystal that really has none."], "caution": "Some of these results are doubtful; see the notes after them.", "values": {"gap_slope_with_pressure_meV_per_GPa": -46.0, "gap_slope_with_log_volume_eV": 0.81, "least_direct_gap_slope_with_log_volume_eV": 0.72, "log_moment_slope_with_log_volume": 0.04, "hydrostatic_bulk_modulus_GPa": 17.7}, "structure": {"cell": {"a": 6.067, "c": 17.413}, "sites": [["Fe", "1a", 0, 0, 0], ["Fe", "1c", "1/3", "2/3", 0], ["Fe", "2g", 0, 0, 0.3324], ["Fe", "2i", "2/3", "1/3", 0.3326], ["Cl", "6l", 0.0219, 0.3336, 0.0785], ["Cl", "6l", 0.3331, 0.0199, 0.4107], ["Cl", "6l", 0.3337, 0.0225, 0.7462]], "relaxed_in": "r²SCAN+U+rVV10 (U = 2.5 eV on Fe)", "starting_structure": "a calculated one from the Open Quantum Materials Database"}, "ground_state": {"method": "r²SCAN+U+rVV10", "program": "dft", "energy_above_hull_meV_per_atom": 0, "band_gap_eV": 2.16, "magnetic_order": "antiferromagnetic"}, "notes_on_the_results": {"notes": ["With 2% less and more volume (steps of 0.02 in ln V), and the shape and atoms relaxed, in the same magnetic order, the pressure changes by +0.38 and −0.33 GPa, which is a bulk modulus of 17.7 GPa. Each 1% of volume changes a by 0.19% and c by 0.62%.", "The r²SCAN+U+rVV10 gap changes by −17 meV when squeezed and by +16 meV when stretched, so dE/d ln V is 0.81 eV and dE/dP is −46.0 meV per GPa.", "The least direct gap changes by −15 meV when squeezed and by +14 meV when stretched, so its dE/d ln V is 0.72 eV and its dE/dP is −40.6 meV per GPa.", "The integral of the spin density's size, which is 1.25 μB per atom, changes by −0.08% when squeezed and by +0.07% when stretched, so d ln m/d ln V is 0.04.", "A slope of under 1 eV in the volume is within the method's error, so even its sign is unsure."]}, "run_times": {"this_property": ["r²SCAN+U+rVV10 relaxation in a fixed cell, 5 runs (48 atoms, 48 k-points, spin-polarised): from 43 s (1 step) to 1.7 min (4 steps) on 16 vCPUs (AMD EPYC), summing to 6.1 min.", "r²SCAN+U+rVV10 single point with band energies, 3 runs (48 atoms, 48 k-points, bands at 15 k-points, spin-polarised): 60 to 73 s each on 16 vCPUs (AMD EPYC), summing to 3.3 min.", "Together these used 2.5 vCPU-hours."]}}